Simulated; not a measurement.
{"series": "Capture at the (+2/+1) level of v_N in β-Si₃N₄, alone and with a neighbouring defect", "what_changes": "the neighbour", "about": "These values are gathered from the members' own records, and the series may have further members that aren't given here. A pair of members is compared in the methods that have both. The methods disagree on it if two put it in opposite orders, each by more than any stated margin, and it's otherwise too close to tell if one is within that margin. Signs are counted likewise. A percentage is null where the mean size is within the margin. Agreement between methods doesn't show that they're right.", "quantities": [{"quantity": "the level above the valence band, in eV", "methods_and_checks": ["DFT, in supercells of 120 to 224 sites, with the screened hybrid HSE06, r²SCAN with 1/ε∞ of exact exchange (DD-r²SCAN), the middle-range hybrid HISS and plain r²SCAN. Each has its own band edges and its own curves, along the line between the two charges' minima. A small v is a vacancy. HSE06's levels passed their lab check, missing 55 measured ones, mostly in Si, Ge and GaN, by 0.13 eV on average (10% of the gap), while HISS's and r²SCAN's failed it. HSE06's differences within a host missed by 0.14 eV, nearly their own mean size, its only three in oxides were about 0.4 eV too shallow, and no gate oxide or silicon nitride was checked."], "members": [{"member": "v_N", "note": "It lies on site 1 of N's 2 kinds (3 Si at a mean 1.73 Å in the crystal). +2 is never the stable charge. It's outside the gap in r²SCAN.", "HSE06": 0.06, "DD-r²SCAN": 0.74, "HISS": 0.69, "r²SCAN": -0.49}, {"member": "v_N–v_Si", "note": "It lies on site 1 of N's 2 kinds (3 Si at a mean 1.73 Å in the crystal). Its own record has further notes. It's outside the gap in r²SCAN. The search for starts, in HSE06 or r²SCAN, met a state well under its own lowest v_N–v_Si(+2), at this charge or another, in which the host had rearranged further or another defect had formed. That state wasn't taken as a start.", "HSE06": 0.38, "DD-r²SCAN": 1.01, "HISS": 0.95}, {"member": "v_N–H_i", "note": "It lies on site 1 of N's 2 kinds (3 Si at a mean 1.73 Å in the crystal). +1 is never the stable charge. Its own record has further notes.", "HSE06": 2.28, "DD-r²SCAN": 2.81, "r²SCAN": 1.61}, {"member": "B_Si–v_N", "note": "It lies on site 1 of N's 2 kinds (3 Si at a mean 1.73 Å in the crystal). +1 is never the stable charge.", "HSE06": 1.59, "DD-r²SCAN": 2.09, "HISS": 2.16}, {"member": "C_Si–v_N", "note": "It lies on site 1 of N's 2 kinds (3 Si at a mean 1.73 Å in the crystal). +2 is never the stable charge. It's outside the gap in r²SCAN.", "HSE06": 0.36, "DD-r²SCAN": 1.04, "HISS": 0.94}, {"member": "Al_Si–v_N", "note": "It lies on site 1 of N's 2 kinds (3 Si at a mean 1.73 Å in the crystal). +1 is never the stable charge. Its own record has further notes.", "HSE06": 1.43, "DD-r²SCAN": 1.94, "HISS": 2.0, "r²SCAN": 0.67}, {"member": "P_Si–v_N", "note": "It lies on site 2 of N's 2 kinds (3 Si at a mean 1.74 Å in the crystal). +1 is never the stable charge. Its own record has further notes.", "HSE06": 2.0, "DD-r²SCAN": 2.5, "HISS": 2.56, "r²SCAN": 1.25}, {"member": "Hf_Si–v_N", "note": "It lies on site 1 of N's 2 kinds (3 Si at a mean 1.73 Å in the crystal). +2 is never the stable charge. Its own record has further notes. It's outside the gap in r²SCAN.", "HSE06": 0.13, "DD-r²SCAN": 0.76, "HISS": 0.68, "r²SCAN": -0.44}]}, {"quantity": "the mean of the two charges' relaxation energies, in eV", "methods_and_checks": ["DFT, in supercells of 120 to 224 sites, with the screened hybrid HSE06, r²SCAN with 1/ε∞ of exact exchange (DD-r²SCAN), the middle-range hybrid HISS and plain r²SCAN. Each has its own band edges and its own curves, along the line between the two charges' minima. A small v is a vacancy. These missed their lab check: 20 in HSE06, mostly in GaN, were too large by 0.17 eV on average (53% of their mean), as an offset and not a factor, though changes within a host were good to 28%."], "members": [{"member": "v_N", "note": "It lies on site 1 of N's 2 kinds (3 Si at a mean 1.73 Å in the crystal). +2 is never the stable charge. HSE06's, DD-r²SCAN's and r²SCAN's rest on an extended curve.", "HSE06": 1.45, "DD-r²SCAN": 1.56, "HISS": 1.65, "r²SCAN": 1.35}, {"member": "v_N–v_Si", "note": "It lies on site 1 of N's 2 kinds (3 Si at a mean 1.73 Å in the crystal). Its own record has further notes. r²SCAN's rests on an extended curve.", "HSE06": 0.73, "DD-r²SCAN": 0.87, "HISS": 0.93, "r²SCAN": 0.54}, {"member": "v_N–H_i", "note": "It lies on site 1 of N's 2 kinds (3 Si at a mean 1.73 Å in the crystal). +1 is never the stable charge. Its own record has further notes.", "HSE06": 1.37, "DD-r²SCAN": 1.41, "r²SCAN": 1.32}, {"member": "B_Si–v_N", "note": "It lies on site 1 of N's 2 kinds (3 Si at a mean 1.73 Å in the crystal). +1 is never the stable charge.", "HSE06": 2.1, "DD-r²SCAN": 2.12, "HISS": 2.17, "r²SCAN": 1.95}, {"member": "C_Si–v_N", "note": "It lies on site 1 of N's 2 kinds (3 Si at a mean 1.73 Å in the crystal). +2 is never the stable charge. HSE06's and r²SCAN's rest on an extended curve.", "HSE06": 1.54, "DD-r²SCAN": 1.64, "HISS": 1.72, "r²SCAN": 1.46}, {"member": "Al_Si–v_N", "note": "It lies on site 1 of N's 2 kinds (3 Si at a mean 1.73 Å in the crystal). +1 is never the stable charge. Its own record has further notes.", "HSE06": 2.03, "DD-r²SCAN": 2.04, "HISS": 2.07, "r²SCAN": 1.89}, {"member": "P_Si–v_N", "note": "It lies on site 2 of N's 2 kinds (3 Si at a mean 1.74 Å in the crystal). +1 is never the stable charge. Its own record has further notes.", "HSE06": 1.46, "DD-r²SCAN": 1.49, "HISS": 1.55, "r²SCAN": 1.36}, {"member": "Hf_Si–v_N", "note": "It lies on site 1 of N's 2 kinds (3 Si at a mean 1.73 Å in the crystal). +2 is never the stable charge. Its own record has further notes. HSE06's, DD-r²SCAN's and r²SCAN's rest on an extended curve.", "HSE06": 1.45, "DD-r²SCAN": 1.55, "HISS": 1.59, "r²SCAN": 1.38}], "agreement": {"margin": 0.03, "all methods": {"on_each_member's_sign": {"agree": 8, "disagree": 0}, "on_each_pair's_order": {"agree": 24, "disagree": 0, "too_close_to_tell": 4}}, "DD-r²SCAN against HSE06": {"on_each_member's_sign": {"agree": 8, "disagree": 0}, "on_each_pair's_order": {"agree": 25, "disagree": 0, "too_close_to_tell": 3}, "mean_difference": 0.0688, "mean_absolute_difference_as_percent_of_the_mean_size": 4.5, "mean_absolute_difference_in_changes_between_members_as_percent_of_their_mean_size": 12.4}, "r²SCAN against HSE06": {"on_each_member's_sign": {"agree": 8, "disagree": 0}, "on_each_pair's_order": {"agree": 24, "disagree": 0, "too_close_to_tell": 4}, "mean_absolute_difference_as_percent_of_the_mean_size": 7.3, "mean_absolute_difference_in_changes_between_members_as_percent_of_their_mean_size": 11.8}, "HISS against HSE06": {"on_each_member's_sign": {"agree": 7, "disagree": 0}, "on_each_pair's_order": {"agree": 18, "disagree": 0, "too_close_to_tell": 3}, "mean_difference": 0.131, "mean_absolute_difference_as_percent_of_the_mean_size": 8.6, "mean_absolute_difference_in_changes_between_members_as_percent_of_their_mean_size": 15.5}}}, {"quantity": "the classical barrier to capturing an electron, in eV, where the level is in the gap and the curves give one under 2.5", "methods_and_checks": ["DFT, in supercells of 120 to 224 sites, with the screened hybrid HSE06, r²SCAN with 1/ε∞ of exact exchange (DD-r²SCAN), the middle-range hybrid HISS and plain r²SCAN. Each has its own band edges and its own curves, along the line between the two charges' minima. A small v is a vacancy. These missed their lab check: half of 16 in HSE06 were 0.12 to 2.3 eV where the measured activation energy is under 0.09, so a high one doesn't show that the real capture is slow."], "members": [{"member": "v_N", "note": "It lies on site 1 of N's 2 kinds (3 Si at a mean 1.73 Å in the crystal). +2 is never the stable charge. HSE06's is over 1.3."}, {"member": "v_N–v_Si", "note": "It lies on site 1 of N's 2 kinds (3 Si at a mean 1.73 Å in the crystal). Its own record has further notes. HSE06's is over 2.5."}, {"member": "v_N–H_i", "note": "It lies on site 1 of N's 2 kinds (3 Si at a mean 1.73 Å in the crystal). +1 is never the stable charge. Its own record has further notes. HSE06's is not found, as the level stops moving."}, {"member": "B_Si–v_N", "note": "It lies on site 1 of N's 2 kinds (3 Si at a mean 1.73 Å in the crystal). +1 is never the stable charge. HSE06's is 0.4 to 0.6, by where the extension begins. DD-r²SCAN's, HISS's and r²SCAN's rest on an extended curve."}, {"member": "C_Si–v_N", "note": "It lies on site 1 of N's 2 kinds (3 Si at a mean 1.73 Å in the crystal). +2 is never the stable charge. HSE06's is over 2.5. HISS's rests on an extended curve."}, {"member": "Al_Si–v_N", "note": "It lies on site 1 of N's 2 kinds (3 Si at a mean 1.73 Å in the crystal). +1 is never the stable charge. Its own record has further notes. HSE06's, DD-r²SCAN's, HISS's and r²SCAN's rest on an extended curve."}, {"member": "P_Si–v_N", "note": "It lies on site 2 of N's 2 kinds (3 Si at a mean 1.74 Å in the crystal). +1 is never the stable charge. Its own record has further notes. HSE06's is over 2.5."}, {"member": "Hf_Si–v_N", "note": "It lies on site 1 of N's 2 kinds (3 Si at a mean 1.73 Å in the crystal). +2 is never the stable charge. Its own record has further notes. HSE06's is not found, as the level stops moving."}]}, {"quantity": "the classical barrier to capturing a hole, in eV, where the level is in the gap and the curves give one under 2.5", "methods_and_checks": ["DFT, in supercells of 120 to 224 sites, with the screened hybrid HSE06, r²SCAN with 1/ε∞ of exact exchange (DD-r²SCAN), the middle-range hybrid HISS and plain r²SCAN. Each has its own band edges and its own curves, along the line between the two charges' minima. A small v is a vacancy. These missed their lab check: half of 16 in HSE06 were 0.12 to 2.3 eV where the measured activation energy is under 0.09, so a high one doesn't show that the real capture is slow."], "members": [{"member": "v_N", "note": "It lies on site 1 of N's 2 kinds (3 Si at a mean 1.73 Å in the crystal). +2 is never the stable charge. DD-r²SCAN's rests on an extended curve."}, {"member": "v_N–v_Si", "note": "It lies on site 1 of N's 2 kinds (3 Si at a mean 1.73 Å in the crystal). Its own record has further notes. DD-r²SCAN's rests on an extended curve.", "HSE06": 0.05, "DD-r²SCAN": 0.01, "HISS": 0.0}, {"member": "v_N–H_i", "note": "It lies on site 1 of N's 2 kinds (3 Si at a mean 1.73 Å in the crystal). +1 is never the stable charge. Its own record has further notes.", "r²SCAN": 0.0}, {"member": "B_Si–v_N", "note": "It lies on site 1 of N's 2 kinds (3 Si at a mean 1.73 Å in the crystal). +1 is never the stable charge.", "HSE06": 0.02, "DD-r²SCAN": 0.0, "HISS": 0.0}, {"member": "C_Si–v_N", "note": "It lies on site 1 of N's 2 kinds (3 Si at a mean 1.73 Å in the crystal). +2 is never the stable charge.", "DD-r²SCAN": 0.05, "HISS": 0.09}, {"member": "Al_Si–v_N", "note": "It lies on site 1 of N's 2 kinds (3 Si at a mean 1.73 Å in the crystal). +1 is never the stable charge. Its own record has further notes.", "HSE06": 0.03, "DD-r²SCAN": 0.0, "HISS": 0.0}, {"member": "P_Si–v_N", "note": "It lies on site 2 of N's 2 kinds (3 Si at a mean 1.74 Å in the crystal). +1 is never the stable charge. Its own record has further notes.", "HSE06": 0.0, "HISS": 0.07, "r²SCAN": 0.07}, {"member": "Hf_Si–v_N", "note": "It lies on site 1 of N's 2 kinds (3 Si at a mean 1.73 Å in the crystal). +2 is never the stable charge. Its own record has further notes."}]}]}